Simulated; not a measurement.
{"formula": "Sr4Nb2O9", "space_group": "P-1", "property": "relaxed structure and formation energy", "method": {"name": "r²SCAN", "program": "dft", "known_error": "On oxides and halides in our tests, it missed measured formation enthalpies by 0.07 eV per atom and volumes by 1% on average. Its competing phases and elements may have used any of our builds. Put on one zero, their energies agreed within 0.13 meV per atom in nine of ten, but about one magnetic run in fifty ended in another state."}, "notes": ["A learned potential took the relaxation's first steps, and DFT finished it. No distortion of lower symmetry was looked for, except any that an order of spins or orbitals brings, so the crystal may be unstable against one.", "The hull is built from a list of measured and predicted phases of these elements, in the same method. Most of those were relaxed by a learned potential and then loosely by DFT, which in a few left the potential's cell as it was.", "In our tests the cohesive energies of 22 transition metals missed by 0.4 eV per atom on average, and a compound carries its elements' errors in proportion.", "A label such as Sr1 counts that element's sites, in the structure's order.", "The formation energy is relative to fcc Sr (ferromagnetic in r²SCAN, unlike the real metal; the moments lower that metal by about 8 meV per Sr atom), bcc Nb and O₂ molecules.", "The gap in r²SCAN is typically 20 to 30% too narrow, by our tests."], "values": {"formation_energy_eV_per_atom": -3.153, "energy_above_hull_meV_per_atom": 29, "cohesive_energy_eV_per_atom": 6.19, "band_gap_eV": 2.13, "gap_is_direct": false, "least_direct_gap_eV": 2.2, "density_g_per_cm3": 5.21, "volume_Å3_per_atom": 14.47, "magnetic_order": "none", "dimensions_of_bonding": 3, "is_polar": false, "nearest_neighbours_Å": {"Nb–O": 1.86, "Sr–O": 2.33}, "neighbours": {"Sr1": "10 O (6 at 2.40 to 2.77 and 4 at 3.15 to 3.33 Å) [1 more O at 3.59 Å]", "Sr2": "11 O at 2.49 to 3.20 Å [1 more O at 3.35 Å]", "Sr3": "9 O (6 at 2.45 to 2.80 and 3 at 3.29 to 3.30 Å) [1 more O at 3.60 Å]", "Sr4": "6 O at 2.33 to 2.57 Å [SrO₆ octahedron, uneven bonds, angles 76 to 103°]", "Nb1 and Nb2": "6 O at 1.97 to 2.05 Å [NbO₆ octahedron]", "Nb3": "6 O (3 at 1.86 to 1.88 and 3 at 2.16 to 2.26 Å) [NbO₆ octahedron, uneven bonds, angles 82 to 100°]", "O1 and O9": "1 Nb at 1.86 to 1.87 Å and 4 Sr (3 at 2.47 to 2.80 and 1 at 3.15 to 3.20 Å)", "O2": "2 Nb at 2.03 and 2.16 Å (164° apart) and 3 Sr (1 at 2.63, 1 at 2.75 and 1 at 3.05 Å)", "O3": "2 Nb at 2.03 and 2.17 Å (169° apart) and 4 Sr at 2.67 to 3.12 Å", "O4": "1 Nb at 2.05 Å and 4 Sr (2 at 2.40 to 2.42, 1 at 2.80 and 1 at 3.29 Å)", "O5 and O6": "1 Nb at 1.97 to 1.98 Å and 4 Sr (3 at 2.33 to 2.55 and 1 at 3.30 Å)", "O7": "2 Nb at 1.98 and 2.26 Å (154° apart) and 3 Sr (1 at 2.49, 1 at 2.86 and 1 at 3.01 Å)", "O8": "1 Nb at 1.88 Å and 3 Sr (1 at 2.45, 1 at 2.52 and 1 at 2.57 Å)"}, "shortest_distances_of_other_pairs_Å": {"Sr–Nb": 3.43, "Sr–Sr": 3.54}, "lowest_mixture_of_other_formulas": [{"formula": "Sr6Nb2O11", "space_group": "P1", "share_of_atoms": 0.543, "formation_energy_eV_per_atom": -3.145, "structure_is_from": "Alexandria"}, {"formula": "Sr5Nb4O15", "space_group": "P-3c1", "share_of_atoms": 0.457, "formation_energy_eV_per_atom": -3.215, "structure_is_from": "the Materials Project"}], "energy_above_that_mixture_meV_per_atom": 24}, "structure": {"cell": {"a": 5.787, "b": 5.803, "c": 14.895, "alpha": 89.99, "beta": 88.73, "gamma": 60.2}, "sites": [["Sr", "2i", -0.0037, 0.0138, 0.236], ["Sr", "2i", 0.3173, 0.3407, 0.0782], ["Sr", "2i", 0.3346, 0.3187, 0.5717], ["Sr", "2i", 0.3422, 0.3409, 0.3345], ["Nb", "1a", 0, 0, 0], ["Nb", "1b", 0, 0, 0.5], ["Nb", "2i", 0.3501, 0.3228, 0.8354], ["O", "2i", 0.1049, 0.4698, 0.7443], ["O", "2i", 0.1167, 0.1923, 0.9124], ["O", "2i", 0.1322, 0.6834, 0.9153], ["O", "2i", 0.2046, 0.9279, 0.6169], ["O", "2i", 0.2343, 0.1197, 0.4436], ["O", "2i", 0.2493, 0.6413, 0.453], ["O", "2i", 0.3585, 0.8337, 0.0513], ["O", "2i", 0.4155, 0.5624, 0.2057], ["O", "2i", 0.4437, 0.0242, 0.2092]], "relaxed_in": "r²SCAN", "before_relaxation": {"source": "a calculated one from the Alexandria database", "space_group": "P-1", "cell": {"a": 5.867, "b": 5.885, "c": 15.027, "alpha": 89.96, "beta": 88.57, "gamma": 60.17}, "sites": [["Sr", "2i", 0.0006, 0.0132, 0.2359], ["Sr", "2i", 0.3166, 0.3411, 0.0785], ["Sr", "2i", 0.337, 0.3149, 0.5707], ["Sr", "2i", 0.3448, 0.3398, 0.3348], ["Nb", "1a", 0, 0, 0], ["Nb", "1b", 0, 0, 0.5], ["Nb", "2i", 0.349, 0.3239, 0.8345], ["O", "2i", 0.1093, 0.4694, 0.7413], ["O", "2i", 0.1141, 0.1949, 0.9113], ["O", "2i", 0.1279, 0.6853, 0.9137], ["O", "2i", 0.2029, 0.9317, 0.6177], ["O", "2i", 0.2359, 0.119, 0.4431], ["O", "2i", 0.2519, 0.6396, 0.4533], ["O", "2i", 0.3604, 0.8313, 0.05], ["O", "2i", 0.4121, 0.5638, 0.2058], ["O", "2i", 0.4404, 0.0257, 0.2092]]}}, "notes_on_the_results": {"notes": ["Through its 6 to 11 O, each Sr shares faces with 2 to 6 Sr and 0 to 6 Nb, edges with 1 to 7 Sr and 0 to 1 Nb, and corners with 0 to 9 Sr and 0 to 6 Nb. Through its 6 O, Nb1 shares faces with 8 Sr, and corners with 6 Nb (Nb–O–Nb 154 to 169°). Through its 6 O, Nb2 shares faces with 4 Sr, edges with 2 Sr, and corners with 8 Sr. Through its 6 O, Nb3 shares faces with 6 Sr, an edge with 1 Sr, and corners with 4 Sr and 3 Nb (Nb–O–Nb 154 to 169°).", "The crystal lies 29 meV per atom above another structure of this formula, one from the Materials Project in space group P6_3/m. That structure has a formation energy of −3.182 eV per atom and 15.7 Å³ per atom, and is listed with 30 atoms in its primitive cell. On its own mesh of k-points, that structure's gap is 4.3 eV in r²SCAN.", "No moments survive from a start with parallel spins.", "The band gap is indirect, from the zone-boundary point k = (0.5, 0, 0) to Γ. The least direct gap lies at a point near k = (0.05, −0.02, 0.01). Here k is in the reciprocal axes of the conventional cell."]}, "run_times": {"relaxation_and_ground_state": ["The learned potential PET-MAD, first guess at the structure, which DFT may not use (30 atoms): 13 s on 4 vCPUs (AMD EPYC).", "r²SCAN single point, 2 runs (30 atoms): 15 s (24 k-points, spin-polarised) and 19 s (112 k-points) on 16 vCPUs (AMD EPYC).", "r²SCAN relaxation (30 atoms, 24 k-points, 7 steps): 17 s on 16 vCPUs (AMD EPYC).", "r²SCAN single point with band energies, 3 runs (30 atoms, 24 k-points): from 10 s (bands at 15 k-points) to 34 s (bands at 102 k-points) on 16 vCPUs (AMD EPYC), summing to 58 s.", "Together these used 30 vCPU-minutes."]}}